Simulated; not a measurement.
{"formula": "CaMnBi2", "space_group": "P4/nmm", "property": "surface energy and work function", "of": {"face": "(0 0 1)", "terminations": ["Ca, with Bi at 1.22 Å beneath it as cut", "2 Bi, with Ca at 2.55 Å beneath it as cut"]}, "method": {"name": "r²SCAN+rVV10 on a slab", "program": "dft", "known_error": "In our r²SCAN tests on four faces of Fe and Ni, work functions were 0.25 to 1.0 eV too low, and Fe's mean surface energy matched measurement; other magnets' are untested."}, "notes": ["The slab was started in the crystal's magnetic order, and no other was tried at the face.", "The surface stress is rough: in our test on one face of a metal, it went from 0.8 to 1.9 N/m with the mesh and the thickness.", "The moments are sizes, for each element's outermost atoms, however deep those lie. Each is within a sphere whose radius is about 0.4 of its atom's shortest bond, so a change in that bond at the face changes the value by that alone.", "The cut breaks 20.0 Ca–Bi (3.39 Å) bonds per nm², for the two new faces together.", "The slab's two sides differ, so its energy and stress are their means, and any pair of numbers is in the order of the terminations.", "The slab is bare and stoichiometric. A learned potential (PET-OMat) chose its cut and starting positions, from which r²SCAN+rVV10 relaxed it, with its middle held. A reconstruction may have been missed, and no other thickness was tried.", "The values leave out spin–orbit coupling.", "The remaining notes are on the crystal's structure and ground state.", "r²SCAN+rVV10 can give a metal moments that are too large, or that the real one lacks, and can choose the wrong order."], "values": {"mean_surface_energy_J_per_m2": 0.91, "work_function_eV": [2.19, 4.86], "mean_tensile_surface_stress_averaged_over_directions_N_per_m": 0.5, "outer_atoms_move_out_from_slab_middle_A": [{"Ca": -0.56}, {"Bi": 0.03}], "moment_within_spheres_of_topmost_atoms_μB": [{"Mn": 4.17}, {"Mn": 4.17}], "their_moment_within_spheres_in_the_crystal_μB": [{"Mn": 4.23}, {"Mn": 4.23}]}, "structure": {"origin_choice": 2, "cell": {"a": 4.472, "c": 11.052}, "sites": [["Ca", "2c", 0.25, 0.25, 0.2696], ["Mn", "2a", 0.75, 0.25, 0], ["Bi", "2b", 0.75, 0.25, 0.5], ["Bi", "2c", 0.25, 0.25, 0.8404]], "relaxed_in": "r²SCAN+rVV10", "starting_structure": "a measured one from the Crystallography Open Database", "slab": {"atoms": 8, "thickness_A": 11.1, "surface_cell": {"a": 4.47, "b": 4.47, "gamma": 90.0}}}, "ground_state": {"method": "r²SCAN+rVV10", "program": "dft", "energy_above_hull_meV_per_atom": 0, "magnetic_order": "antiferromagnetic"}, "notes_on_the_results": {"notes": ["Another cut of this face gives 0.88 J/m².", "The remaining notes are on the crystal's structure and ground state.", "Spin–orbit coupling takes the ground state's density of states at the Fermi level from 0.23 to 0.31 per eV per atom."]}, "run_times": {"this_property": ["The learned potential PET-OMat, first guess at the structure, which DFT may not use (8 atoms): 8 s on 4 vCPUs (AMD EPYC).", "The learned potential PET-OMat, screening and relaxations of candidate slabs, 3 runs (at most 96 atoms): from 34 s (1 face) to 5.0 min (12 faces) on 16 vCPUs (AMD EPYC), summing to 6.1 min.", "r²SCAN+rVV10 relaxation in a fixed cell, 4 runs (spin-polarised, cell with vacuum): from 27 s (8 atoms, 81 k-points, 4 steps) to 2.6 min (16 atoms, 45 k-points, 6 steps) on 16 vCPUs, summing to 6.8 min.", "r²SCAN+rVV10 single point, 8 runs (spin-polarised): from 19 s (8 atoms, 169 k-points, cell with vacuum) to 2.0 min (24 atoms, 65 k-points, cell with vacuum) on 16 vCPUs, summing to 8.2 min.", "r²SCAN+rVV10 single point with band energies, 2 runs (24 atoms, bands at 21 k-points, spin-polarised, cell with vacuum): 2.3 min (65 k-points) and 3.0 min (52 k-points) on 16 vCPUs (Intel Xeon).", "Together these used 7.1 vCPU-hours.", "These runs were for 4 cuts of its faces together."]}}